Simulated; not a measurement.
{"formula": "HfAl2", "space_group": "P6_3/mmc", "property": "relaxed structure and ground state", "method": {"name": "BEEF-vdW", "program": "VASP 6.6.1", "in_general": "The crystal is relaxed with density functional theory in VASP, a plane-wave PAW code, using BEEF-vdW, a nonlocal van der Waals functional that was trained on molecules, solids and surfaces, with spin. DFT starts from a learned potential's guess (PET-MAD or PET-OMat) where that lies near the starting structure, and from the starting structure too where the guess goes far. A few collinear magnetic orders are tried wherever a moment survives, and the relaxation keeps the starting symmetry unless such an order lowers it. All this is at 0 K, for perfectly ordered crystals, without zero-point energy, spin–orbit coupling or a Hubbard U. VASP gives the energies, forces and stresses, and our own optimiser moves the atoms and the cell, with the stress corrected for the finite cutoff."}, "structure": {"cell": {"a": 5.247, "c": 8.688}, "sites": [["Hf", "4f", "1/3", "2/3", 0.0643], ["Al", "2a", 0, 0, 0], ["Al", "6h", 0.8293, 0.6586, 0.25]], "relaxed_in": "BEEF-vdW", "starting_structure": "a calculated one from the Materials Project", "before_relaxation": {"space_group": "P6_3/mmc", "cell": {"a": 5.221, "c": 8.656}, "sites": [["Hf", "4f", "1/3", "2/3", 0.0648], ["Al", "2a", 0, 0, 0], ["Al", "6h", 0.8293, 0.6586, 0.25]]}}, "values": {"volume_Å3_per_atom": 17.26, "density_g_per_cm3": 7.45, "formation_energy_eV_per_atom": -0.455, "band_gap_eV": 0.0, "magnetic_order": "none"}, "notes_on_the_results": {"notes": ["Relaxed HfAl₂: space group P6_3/mmc, 12 atoms in the primitive cell, 17.26 Å³ per atom, 7.45 g/cm³", "Neighbours: Hf has 12 Al (9 at 3.08 and 3 at 3.10 Å) and 4 Hf at 3.23 Å. Al1 has 6 Al at 2.67 Å and 6 Hf at 3.08 Å [icosahedron]. Al2 has 6 Al (2 at 2.56, 2 at 2.67 and 2 at 2.69 Å) and 6 Hf (4 at 3.08 and 2 at 3.10 Å) [icosahedron].", "Formation energy: −0.455 eV per atom, from hcp Hf (space group P6_3/mmc) and fcc Al (space group Fm-3m).", "Magnetism: no moments. No lower state came from starting with parallel spins.", "Band gap (BEEF-vdW): none, so it is a metal. The density of states at the Fermi level, averaged over about 0.1 eV, is 0.32 per eV per atom."]}, "run_times": {"this_calculation": ["VASP, BEEF-vdW single point, 4 runs (12 atoms): from 30 s (144 k-points, light settings) to 92 s (144 k-points, spin-polarised, light settings) on 16 vCPUs, summing to 4.3 min.", "The learned potential PET-OMat, finite-difference Hessian to precondition DFT's relaxation, 2 runs (12 atoms): 8 to 10 s each on 4 vCPUs.", "VASP, BEEF-vdW relaxation, 2 runs (12 atoms): 2.8 min (144 k-points, 4 steps) and 2.9 min (320 k-points, 3 steps) on 16 vCPUs.", "VASP, BEEF-vdW single point with band energies (12 atoms, 320 k-points, bands at 276 k-points): 4.5 min on 16 vCPUs (AMD EPYC).", "Together these used 3.9 vCPU-hours."]}}